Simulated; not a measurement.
{"formula": "SrP15", "space_group": "P-1", "property": "surface energy and work function", "of": {"face": "(1 -1 0)", "termination": "half a plane of Sr, with P at 0.83 Å beneath it as cut"}, "method": {"name": "r²SCAN+rVV10 on a slab", "program": "dft", "known_error": "In our r²SCAN tests, work functions were 0.2 eV too low on average and up to 0.7 (37 faces of 16 crystals), and five elements' mean surface energies within 21% of measurement; compounds' are untested."}, "notes": ["The surface stress is rough: in our test on one face of a metal, it went from 0.8 to 1.9 N/m with the mesh and the thickness.", "Layers, chains or molecules can stay where the learned potential left them, with forces under the limit, so the outer atoms' moves are unsure.", "The cut leaves half of one plane on each side, and a face that ends in a whole plane can have very different values.", "The cut breaks 5.5 Sr–P (3.12 to 3.18 Å) bonds per nm², besides 3.6 Sr–P (3.70 to 3.76 Å) contacts, for the two new faces together.", "The slab is bare and stoichiometric. A learned potential (PET-OMat) chose its cut and starting positions, from which r²SCAN+rVV10 relaxed it. A reconstruction may have been missed, and no other thickness was tried."], "structure": {"cell": {"a": 6.963, "b": 9.102, "c": 11.438, "alpha": 91.38, "beta": 101.1, "gamma": 106.98}, "sites": [["Sr", "2i", 0.2076, 0.2133, 0.4961], ["P", "2i", 0.0044, 0.3485, 0.9123], ["P", "2i", 0.0325, 0.8923, 0.1502], ["P", "2i", 0.0416, 0.4381, 0.3343], ["P", "2i", 0.0869, 0.7656, 0.7945], ["P", "2i", 0.1257, 0.9017, 0.3437], ["P", "2i", 0.2319, 0.5812, 0.2228], ["P", "2i", 0.2555, 0.4922, 0.6722], ["P", "2i", 0.2696, 0.8766, 0.667], ["P", "2i", 0.3216, 0.983, 0.086], ["P", "2i", 0.3039, 0.4584, 0.87], ["P", "2i", 0.3333, 0.6927, 0.9383], ["P", "2i", 0.366, 0.7934, 0.3471], ["P", "2i", 0.384, 0.23, 0.1303], ["P", "2i", 0.4458, 0.0907, 0.7794], ["P", "2i", 0.4787, 0.7163, 0.6717]], "relaxed_in": "r²SCAN+rVV10", "starting_structure": "a guess, made by putting other elements into another crystal's structure, and relaxing or resizing it with learned potentials", "slab": {"atoms": 64, "thickness_A": 12.4, "surface_cell": {"a": 9.71, "b": 11.44, "gamma": 99.2}}}, "values": {"surface_energy_J_per_m2": 0.38, "work_function_eV": 2.73, "tensile_surface_stress_averaged_over_directions_N_per_m": -0.1, "outer_atoms_move_out_from_slab_middle_A": {"Sr": -0.48}}, "ground_state": {"method": "r²SCAN+rVV10", "program": "dft", "energy_above_hull_meV_per_atom": 38, "magnetic_order": "none"}, "notes_on_the_results": {"notes": ["Another cut of this face gives 0.38 J/m².", "The remaining notes are on the crystal's structure and ground state.", "The ground state's Fermi level lies about 0.7 eV above a gap of about 0.8 eV, with 2 electrons between them for every 32 atoms."]}, "run_times": {"this_property": ["The learned potential PET-OMat, first guess at the structure, which DFT may not use (32 atoms): 14 s on 4 vCPUs (AMD EPYC).", "The learned potential PET-OMat, screening and relaxations of candidate slabs, 5 runs: from 9 s (at most 112 atoms) to 7.1 min (at most 112 atoms, 12 faces) on 16 vCPUs (AMD EPYC), summing to 20 min.", "r²SCAN+rVV10 relaxation in a fixed cell, 4 runs (cell with vacuum): from 37 s (32 atoms, 24 k-points, 6 steps) to 6.4 min (128 atoms, 8 k-points, 12 steps) on 16 vCPUs (AMD EPYC), summing to 12 min.", "r²SCAN+rVV10 single point, 7 runs: from 35 s (32 atoms, 48 k-points, cell with vacuum) to 3.3 min (128 atoms, 18 k-points, cell with vacuum) on 16 vCPUs (AMD EPYC), summing to 10 min.", "Together these used 11 vCPU-hours.", "These runs were for 4 cuts of its faces together."]}}